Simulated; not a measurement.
{"formula": "AsSe2", "space_group": "C2/m", "property": "Bader charges", "method": {"name": "r²SCAN+rVV10, with Bader's analysis of the density", "program": "our DFT code", "known_error": "In our tests on over 100 crystals, our DFT code's and VASP's mean charges of an element differed by 0.01 e in the median, and by about 0.3 e at most, in perchlorates, where our DFT code's match a calculation with all the electrons."}, "notes": ["Sites are numbered by element in the order of the structure's list, and are given only where an element's atoms differ by 0.05 e or more.", "A Bader charge is not an oxidation state: in a salt it's usually smaller, and in an alloy it also counts how the atoms share the space.", "Our own script averages the atoms' charges, and gives any maximum of the density on a bond between two like atoms of a non-metal or metalloid to those atoms."], "caution": "The crystal's structure or ground state is in some doubt; see the notes after the results.", "structure": {"cell": {"a": 15.691, "b": 3.849, "c": 12.05, "beta": 124.97}, "sites": [["As", "4i", 0.1293, 0, 0.4377], ["As", "4i", 0.1836, 0, 0.0597], ["Se", "4i", 0.1675, 0, 0.8498], ["Se", "4i", 0.2973, 0, 0.6496], ["Se", "4i", 0.4084, 0, 0.4375], ["Se", "4i", 0.467, 0, 0.0671]], "relaxed_in": "r²SCAN+rVV10", "starting_structure": "a guess, made by putting other elements into another crystal's structure, and relaxing or resizing it with learned potentials"}, "values": {"mean_charges_e": {"As": 0.6, "Se": -0.3}, "charges_of_unlike_sites_e": {"Se1": -0.38, "Se2": -0.4, "Se3": -0.2, "Se4": -0.22}, "mean_basin_volumes_Å3": {"As": 20.3, "Se": 27.1}}, "ground_state": {"method": "r²SCAN+rVV10", "program": "our DFT code", "energy_above_hull_meV_per_atom": 37, "magnetic_order": "none"}, "notes_on_the_results": {"notes": ["The remaining notes are on the crystal's structure and ground state.", "Another structure of this formula, one from Alexandria in space group C2, lies 22 meV per atom below the crystal.", "At its size, the gap in r²SCAN+rVV10 is typically 20 to 40% too narrow, by our tests, and can be under half the real one."]}, "run_times": {"this_property": ["Our DFT code, r²SCAN+rVV10 single point with Bader charges (12 atoms, 120 k-points): 14 s on 16 vCPUs (AMD EPYC)."]}}